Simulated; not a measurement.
{"property": "segregation of a dopant, solute or vacancy to a planar fault", "host": "Ru", "host_structure": "hcp", "fault": "I1 stacking fault on (0 0 0 1)", "guest": "Cr on a site of Ru", "series": ["Guests on sites of Ru at the I1 stacking fault on (0 0 0 1) in hcp Ru"], "definition": "A segregation energy is that of the cell with the guest at a site, less that with it at the reference, 10.7 Å from the fault's middle. A negative one means that the fault binds the guest.", "method": "r²SCAN, with plane waves and PAW, in a fixed periodic cell of 132 sites, in which the faults lie 23 Å apart and the guest 9.4 Å from its images. The learned potential PET-MAD, which knows no charge, relaxed 15 starts, with the guest or its neighbours pushed off each site. r²SCAN relaxed every atom, from each ideal site, keeping each start's symmetry. The plane waves faded out smoothly about a cutoff of 480 eV, with Gaussian smearing of 0.2 eV, and energies are taken to zero width. It was relaxed on 4×4×1 k-points, and its energy is on 7×7×2. The DFT code's search for lower electronic states ran on each final structure, on the coarser mesh, and included magnetic ones. PBEsol and RPBE repeated the main sites as single points on r²SCAN's structures, at 390 and 390 eV. The structures were scaled by 0.996 for PBEsol and 1.011 for RPBE, which brings the pure host to that functional's own volume. There is no spin–orbit coupling, and no vibration or temperature. Neighbours are listed out to 3.22 Å, or to 1.22 times the nearest one's distance if that is more.", "known_errors": "No segregation energy has been checked directly. The changes that they imply in an intrinsic fault's energy missed their check against four measured alloys of Cu and Ag, with 5 to 10% of solute: all fell, as measured, but the median error was 75% (8 mJ/m²), and the three of Cu fell too far. Wider or longer cells, or denser k-meshes, moved the energies of ten substitutional solutes in nonmagnetic elemental metals by 0.005 eV (5%) on average, and at most by 0.02. Larger cells weren't tried in compounds. A search with three times the starts and no symmetry changed one of 13 cases drawn at random, none of them an interstitial, by over 0.01 eV. That was Ni in TiN, by 0.06, which can leave its site in several directions. A metal's expansion is an estimate, corrected by the finer mesh's stress and a guessed stiffness, and can differ by 0.05 Å from its relaxed structure's.", "doubts": ["Some of these results are doubtful; see the notes after them."], "segregation_energy_on_the_site_nearest_the_fault's_middle_eV": {"r2SCAN": -0.063, "PBEsol": 0.087, "RPBE": 0.054}, "agreement": "The methods disagree on the sign. They span 0.15, or 221% of their mean size.", "sites": [{"height_ang": 0.0, "segregation_energy_eV": {"r2SCAN": -0.063, "PBEsol": 0.087, "RPBE": 0.054}, "r2SCAN": {"without_the_guest": {"stacking": "cubic", "neighbours_ang": "6 Ru at 2.673, 6 Ru at 2.704", "bader_charge_e": -0.01}, "neighbours_ang": "4 Ru at 2.661, 2 Ru at 2.667, 6 Ru at 2.714", "move_off_the_site_ang": 0.0, "bader_charge_e": 0.86, "moment_muB": 2.23, "segregation_on_the_coarser_mesh_eV": -0.062}}, {"height_ang": -2.17, "segregation_energy_eV": {"r2SCAN": -0.035, "PBEsol": 0.02, "RPBE": 0.016}, "r2SCAN": {"without_the_guest": {"stacking": "hexagonal", "neighbours_ang": "3 Ru at 2.622, 3 Ru at 2.673, 6 Ru at 2.704", "bader_charge_e": 0.0}, "neighbours_ang": "3 Ru at 2.616, 3 Ru at 2.675, 6 Ru at 2.696", "move_off_the_site_ang": 0.01, "bader_charge_e": 0.86, "moment_muB": 2.05, "segregation_on_the_coarser_mesh_eV": -0.04}}, {"height_ang": -4.28, "segregation_energy_eV": {"r2SCAN": -0.015}, "r2SCAN": {"without_the_guest": {"stacking": "hexagonal", "neighbours_ang": "3 Ru at 2.622, 3 Ru at 2.643, 6 Ru at 2.704", "bader_charge_e": 0.01}, "neighbours_ang": "3 Ru at 2.592, 3 Ru at 2.643, 6 Ru at 2.694", "move_off_the_site_ang": 0.02, "bader_charge_e": 0.86, "moment_muB": 1.71, "segregation_on_the_coarser_mesh_eV": -0.017}}, {"height_ang": -8.55, "segregation_energy_eV": {"r2SCAN": 0.013}, "r2SCAN": {"without_the_guest": {"stacking": "hexagonal", "neighbours_ang": "3 Ru at 2.641, 3 Ru at 2.649, 6 Ru at 2.704", "bader_charge_e": 0.0}, "neighbours_ang": "1 Ru at 2.626, 2 Ru at 2.632, 3 Ru at 2.639, 6 Ru at 2.697", "move_off_the_site_ang": 0.01, "bader_charge_e": 0.86, "moment_muB": 1.94, "segregation_on_the_coarser_mesh_eV": 0.007}}, {"height_ang": -10.68, "role": "the reference", "stands_at_eV": 0.0, "r2SCAN": {"without_the_guest": {"stacking": "hexagonal", "neighbours_ang": "6 Ru at 2.640, 6 Ru at 2.704", "bader_charge_e": 0.0}, "neighbours_ang": "1 Ru at 2.621, 4 Ru at 2.628, 1 Ru at 2.634, 6 Ru at 2.695", "move_off_the_site_ang": 0.0, "bader_charge_e": 0.86, "moment_muB": 1.84}}], "change_in_the_fault's_energy_for_each_percent_of_those_sites_mJ_per_m2": {"about": "It's an estimate for dilute guests spread at random, with no segregation. One part sums the energies on the 5 atomic planes of Ru nearest the fault, and is uncertain by about 1.6, from the reference alone. The other is from the fault's own stress, as each per cent changes the lattice by −0.024%, taken as alike along all axes.", "r2SCAN": -4.5, "its_parts": {"from_the_sites": -4.1, "from_the_lattice": -0.3}}, "relaxation_volume_at_the_reference_from_the_cell's_pressure_r2SCAN_ang3": -1.0, "clean_fault_r2SCAN": {"energy_mJ_per_m2": 353, "expansion_along_the_normal_ang": 0.04, "volume_for_each_site_ang3": 13.52}, "perfect_crystal_r2SCAN": {"space_group": "P6_3/mmc (194)", "unstrained_cell_to_which_the_indices_refer": {"a_ang": 2.704, "b_ang": 2.704, "c_ang": 4.263, "alpha": 90.0, "beta": 90.0, "gamma": 120.0}, "bulk_modulus_at_fixed_shape_and_sites_GPa": 338}, "structures_r2SCAN": {"about": "The atoms are those nearest the guest, in Å from it, with z along the fault's normal.", "cell_ang": [[8.113, -4.684, 0.0], [0.0, 9.368, 0.0], [-1.352, 0.781, 23.483]], "at_a_height_of_0.0_ang": ["Cr 0.000 0.000 0.000", "Ru 0.004 1.552 -2.162", "Ru 1.342 0.780 2.162", "Ru -1.342 -0.780 -2.162", "Ru -0.004 -1.552 2.162", "Ru -1.351 0.780 2.163", "Ru 1.351 -0.780 -2.163", "Ru 2.713 0.000 0.001", "Ru 1.356 -2.350 0.001", "Ru -2.713 0.000 -0.001", "Ru -1.356 2.350 -0.001", "Ru 1.357 2.351 0.000", "Ru -1.357 -2.351 0.000", "Ru 2.696 -1.556 2.165", "Ru -2.696 1.556 -2.165", "Ru -0.004 3.121 2.165", "Ru 2.705 1.557 -2.165", "Ru -2.705 -1.557 2.165", "Ru 0.004 -3.121 -2.165", "Ru 0.007 -0.004 -4.269", "Ru -0.007 0.004 4.269", "Ru 1.346 -3.900 2.172", "Ru -1.346 3.900 -2.172", "Ru 1.356 3.900 -2.172", "Ru 2.700 3.125 2.172", "Ru -2.700 -3.125 -2.172", "Ru -1.356 -3.900 2.172", "Ru 2.710 -3.125 -2.172", "Ru 4.061 -0.784 -2.172", "Ru -4.061 0.784 2.172"], "at_the_reference": ["Cr 0.000 0.000 0.000", "Ru -1.337 0.772 2.117", "Ru 1.349 0.773 2.118", "Ru 0.005 -1.555 2.118", "Ru 1.338 0.778 -2.125", "Ru -0.005 -1.548 -2.125", "Ru -1.347 0.778 -2.125", "Ru 1.343 2.337 -0.004", "Ru 2.695 -0.005 -0.004", "Ru -1.352 -2.331 -0.004", "Ru 1.352 -2.332 -0.004", "Ru -2.696 -0.005 -0.004", "Ru -1.343 2.337 -0.004", "Ru -2.698 -1.564 2.122", "Ru 0.006 3.118 2.122", "Ru 2.698 -1.558 -2.129", "Ru -2.707 -1.558 -2.129", "Ru 2.709 -1.564 2.123", "Ru -0.004 3.123 -2.129", "Ru -0.010 0.006 -4.249", "Ru 0.004 -0.003 4.252", "Ru -4.050 0.778 2.123", "Ru -2.699 3.118 2.123", "Ru 4.051 0.784 -2.130", "Ru 1.346 -3.900 -2.130", "Ru 2.710 3.118 2.123", "Ru -1.346 -3.906 2.123", "Ru 2.700 3.124 -2.130", "Ru -1.355 -3.900 -2.130", "Ru 1.356 -3.906 2.123"]}, "notes_on_the_results": {"doubts": ["In PBEsol the largest moments at the main sites are 0, 0 and 0 μB, unlike r²SCAN's, so its energies are of another magnetic state.", "In RPBE the largest moments at the main sites are 0, 1.28 and 0.24 μB, unlike r²SCAN's, so its energies are of another magnetic state."]}, "run_times": ["r²SCAN relaxation of the perfect crystal, in the DFT code (2 atoms): 19 s on 8 vCPUs (AMD EPYC).", "r²SCAN relaxation of a fault, with single points of it and of the perfect crystal, in the DFT code (11 atoms): 214 s on 16 vCPUs (AMD EPYC).", "a search of a guest's sites and forms on the learned potential PET-MAD (132 atoms): 60 s on 16 vCPUs (AMD EPYC).", "r²SCAN runs of the wide cell without a guest, in the DFT code, 2 runs (132 atoms): 203 to 324 s each on 16 vCPUs (AMD EPYC).", "r²SCAN relaxation and single point of a guest at one site, in the DFT code, 4 runs (132 atoms): 1,370 to 1,994 s each on 32 vCPUs (AMD EPYC).", "r²SCAN relaxation and single point of a guest at one site, in the DFT code (132 atoms): 2,308 s on 16 vCPUs (AMD EPYC).", "PBEsol search for the perfect crystal's volume, in the DFT code (2 atoms): 7 s on 8 vCPUs (AMD EPYC).", "PBEsol single points on r²SCAN's structures, in the DFT code, 2 runs (132 atoms): 698 to 911 s each on 32 vCPUs (AMD EPYC, Intel Xeon).", "PBEsol single points on r²SCAN's structures, in the DFT code (132 atoms): 1,292 s on 16 vCPUs (AMD EPYC).", "RPBE search for the perfect crystal's volume, in the DFT code (2 atoms): 9 s on 8 vCPUs (AMD EPYC).", "RPBE single points on r²SCAN's structures, in the DFT code, 2 runs (132 atoms): 1,152 to 1,492 s each on 32 vCPUs (AMD EPYC).", "RPBE single points on r²SCAN's structures, in the DFT code (132 atoms): 825 s on 16 vCPUs (AMD EPYC)."]}